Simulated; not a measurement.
{"formula": "Rb5Hg19", "space_group": "I4/m", "property": "relaxed structure and formation energy", "method": {"name": "r²SCAN", "program": "dft", "known_error": "On alloys and other crystals with few anions or none in our tests, it missed measured formation enthalpies by 0.05 eV per atom and volumes by 1.5% on average. Its competing phases and elements may have used any of our builds. Put on one zero, their energies agreed within 0.13 meV per atom in nine of ten, but about one magnetic run in fifty ended in another state."}, "notes": ["A learned potential took the relaxation's first steps, and DFT finished it. No distortion of lower symmetry was looked for, except any that an order of spins or orbitals brings, so the crystal may be unstable against one.", "The values with spin–orbit coupling rest on a further run, with no atom moved. All the others leave it out.", "The hull is built from a list of measured and predicted phases of these elements, in the same method. Most of those were relaxed by a learned potential and then loosely by DFT, which in a few left the potential's cell as it was.", "The states at the Fermi level are averaged over about 0.1 eV.", "A label such as Rb1 counts that element's sites, in the structure's order.", "The formation energy is relative to bcc Rb and solid Hg.", "Our list of phases has no other structure of this formula, so none was compared."], "values": {"formation_energy_eV_per_atom": -0.239, "energy_above_hull_meV_per_atom": 0, "cohesive_energy_eV_per_atom": 0.76, "band_gap_eV": 0.0, "states_at_fermi_level_per_eV_per_atom": 0.31, "unenhanced_sommerfeld_coefficient_mJ_per_K2_per_mol_of_atoms": 0.73, "density_g_per_cm3": 9.32, "volume_Å3_per_atom": 31.46, "magnetic_order": "none", "formation_energy_with_spin_orbit_eV_per_atom": -0.244, "band_gap_with_spin_orbit_eV": 0.0, "states_at_fermi_level_with_spin_orbit_per_eV_per_atom": 0.33, "dimensions_of_bonding": 3, "is_polar": false, "nearest_neighbours_Å": {"Hg–Hg": 2.99, "Rb–Hg": 3.68}, "neighbours": {"Rb1": "16 Hg (8 at 3.80 and 8 at 4.05 Å)", "Rb2": "17 Hg at 3.68 to 4.20 Å", "Hg1": "8 Hg at 3.22 Å and 4 Rb at 4.11 Å [cuboctahedron]", "Hg2": "4 Hg at 3.01 Å and 4 Rb at 3.68 Å", "Hg3": "6 Hg at 3.05 to 3.22 Å and 4 Rb at 3.75 to 4.08 Å [1 more Hg at 4.02 Å]", "Hg4": "5 Hg at 2.99 to 3.14 Å and 5 Rb at 3.78 to 4.20 Å [1 more Hg at 4.17 Å]"}, "lowest_mixture_of_other_formulas": [{"formula": "Rb2Hg7", "space_group": "P-3m1", "share_of_atoms": 0.825, "formation_energy_eV_per_atom": -0.248, "structure_is_from": "the Materials Project"}, {"formula": "RbHg6", "space_group": "Pnma", "share_of_atoms": 0.175, "formation_energy_eV_per_atom": -0.183, "structure_is_by_analogy": true}], "energy_above_that_mixture_meV_per_atom": -2}, "structure": {"cell": {"a": 11.876, "c": 10.706}, "sites": [["Rb", "2a", 0, 0, 0], ["Rb", "8h", 0.1752, 0.3794, 0], ["Hg", "2b", 0, 0, 0.5], ["Hg", "4d", 0, 0.5, 0.25], ["Hg", "16i", 0.0802, 0.1726, 0.2859], ["Hg", "16i", 0.1127, 0.7042, 0.1396]], "relaxed_in": "r²SCAN", "before_relaxation": {"source": "a calculated one from the Materials Project", "space_group": "I4/m", "cell": {"a": 11.845, "c": 10.888}, "sites": [["Rb", "2a", 0, 0, 0], ["Rb", "8h", 0.1778, 0.383, 0], ["Hg", "2b", 0, 0, 0.5], ["Hg", "4d", 0, 0.5, 0.25], ["Hg", "16i", 0.0801, 0.1718, 0.2807], ["Hg", "16i", 0.1137, 0.7028, 0.1371]]}}, "notes_on_the_results": {"notes": ["The relaxed crystal is itself among the listed phases, one from the Materials Project, and the Materials Project or the COD lists a sample in its space group.", "No lower state came from starting with parallel spins."]}, "run_times": {"relaxation_and_ground_state": ["r²SCAN single point, 3 runs (24 atoms, spin-polarised): from 10 s (45 k-points, light settings) to 32 s (3×3×3 k-mesh) on 16 vCPUs, summing to 56 s.", "r²SCAN single point (24 atoms, 45 k-points, light settings): 31 s on 4 vCPUs (Intel Xeon).", "r²SCAN relaxation, 2 runs (24 atoms, 5 steps): 20 s (4×4×4 k-mesh) and 23 s (108 k-points) on 16 vCPUs (AMD EPYC).", "r²SCAN single point with band energies (24 atoms, 4×4×4 k-mesh, bands at 54 k-points): 55 s on 16 vCPUs (Intel Xeon).", "r²SCAN single point with density of states (24 atoms, 3×3×3 k-mesh, 6×6×6 k-mesh for the density of states): 24 s on 16 vCPUs (AMD EPYC).", "r²SCAN+SOC single point with density of states (24 atoms, 3×3×3 k-mesh, 6×6×6 k-mesh for the density of states): 70 s on 16 vCPUs (Intel Xeon).", "Together these used 68 vCPU-minutes."]}}